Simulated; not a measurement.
{"material": "P4/nmm CuMnAs(001) on I4₁md NbP(001)", "family": "joints between two conductors", "design": {"substrate": "NbP", "film": "CuMnAs", "fit": 1}, "method": "One abrupt interface between two stoichiometric slabs in vacuum, at 0 K, with the film strained to the substrate. Indices are on the axes of each space group's standard setting. Each crystal was relaxed beforehand in r²SCAN+rVV10 in VASP. The learned potential PET-MAD ranked its faces and endings, and with D3 chose the arrangement, and but for magnetic metals and some other magnets set the film's thinning and inner displacements and each slab's far face, which DFT holds as they are. On earlier builds of our DFT code (PAW, 480 eV, dipole correction), r²SCAN+rVV10 first relaxed up to 6 Å on each side of the interface, and the same atoms of each slab alone, for up to three pairs of endings. The reported pair is the one that then had the highest work of separation less the cost of its two cuts, which is the potential's less what the bare slabs gain in DFT. The (001) of NbP is cut with its metal outermost. Wherever its bare slab's outer plane isn't yet wholly of P, the method starts that slab again with its outer bilayer slid and turned over, so that each Nb lies over an atom of P in the next bilayer, and each P over one of Nb. The film is then joined to the substrate again. PET-MAD, with D3, tries 48 placings of the two relaxed slabs as rigid bodies, and r²SCAN+rVV10 relaxes the best. That cell ends 0.40 J/m² below the first, so it's reported, and its positions from the learned potential are that placing's. In the reported joined cell, NbP's outer plane is wholly of P. The other bare slab is the search's own, and may not be its lowest.", "check_against_measurements": {"summary": "The works were compared with published values for 30 pairs. The 6 pairs of solid elements, whose values rest on estimated surface energies, were 0.27 J/m² off (root mean square), but the 24 of a metal on a carbide, nitride or boride, mostly measured as liquid drops and then raised by 28% (the median by which the solid metals' calculated surface energies exceed their liquids' measured surface tensions), were 1.3 J/m² too high on average, and their differences hardly beat predicting none (1.15 against 1.26 J/m²). The work functions of 41 faces, nearly all of elements, were 0.31 eV off, and 0.11 eV too low on average. Works between other compounds, and the distance, are unchecked. About a fifth of the library was added after this comparison: most of its magnets, ordered alloys and semimetals, every crystal of over 24 atoms, and those with Pr, Nd or a noble gas.", "properties": {"work of separation": {"bar": "missed, with an error in a change of 1.18 J/m², against a bar of 0.45 and 1.44 for predicting no change", "least_change_taken_as_resolved": "1.45 J/m²"}, "contact potential": {"bar": "missed, with an error in a change of 0.41 eV, against a bar of 0.30 and 0.82 for predicting no change", "least_change_taken_as_resolved": "0.45 eV"}}}, "warnings": ["r²SCAN often makes a magnetic metal's moments too large, as it may CuMnAs's.", "Nothing tests how far the two crystals would react in time, or whether this interface could be grown. Other faces, endings or oxygen contents can give very different values."], "caution": "Some of these results are doubtful; see the notes after them.", "substrate": {"formula": "NbP", "space_group": "I4_1md", "lattice_lengths_A": [3.334, 3.334, 11.399], "face": "(001)", "cells_in_the_ending": 1, "outer_planes_before_relaxing": "Nb, P at 0.9 Å, Nb at 2.8 Å", "on_the_relaxed_bare_face": "each element's outermost atom lies at a depth of 0.0 Å for P and 0.8 Å for Nb", "bare_work_function_eV": 4.59}, "film": {"formula": "CuMnAs", "space_group": "P4/nmm", "lattice_lengths_A": [3.777, 3.777, 6.269], "face": "(001)", "cells_in_the_ending": 1, "outer_planes_before_relaxing": "Cu₂, As at 1.7 Å, Mn at 2.1 Å", "on_the_relaxed_bare_face": "each element's outermost atom lies at a depth of 0.0 Å for Cu, 1.6 Å for As and 2.0 Å for Mn", "space_group_note": "The group is that without the spins. The cell was relaxed in a magnetic order of lower symmetry.", "note": "The lattice lengths are the unstrained crystal's, and the bare levels the strained film's.", "bare_work_function_eV": 4.79}, "fit": "4 cells of CuMnAs(001) on 5 of NbP(001), with [010] along [2-10], in 55.6 Å² and 98 atoms; the film is strained by −1.3% and −1.3% in the plane and +1.4% along its normal", "values": {"work_of_separation_J_per_m2": 2.56, "shortest_distance_across_A": 2.21, "contact_potential_eV": 0.19}, "standard_errors": {}, "definitions": {"work_of_separation_J_per_m2": "The energy to part the interface into two relaxed slabs, with the film still strained.", "shortest_distance_across_A": "The shortest distance between an atom of the substrate and one of the film.", "contact_potential_eV": "The film's work function less the substrate's, on the bare faces that join."}, "search": ["the learned potential PET-MAD, with D3's dispersion, relaxed 32 placings of 2 pairs of endings, and has a work of separation of 3.73 J/m² for the first joined cell, against its own bare slabs", "NbP ends, before relaxing and in one cell of its face, in Nb, P at 0.9 Å, Nb at 2.8 Å", "CuMnAs ends, before relaxing and in one cell of its face, in Cu₂, As at 1.7 Å, Mn at 2.1 Å", "the potential has no spin, and was given Ti in place of Mn", "in the search, magnetic CuMnAs kept its bulk's structure throughout"], "other_endings": ["ranked 0.42 J/m² behind, before the first pair was started again, was the pair with CuMnAs ending in As, Mn at 0.5 Å, Mn at 2.5 Å, As at 3.0 Å", "only the first pair of endings was started again, so the others' values aren't given"], "bonding": "shortest distance across 2.21 Å (Cu–P, the film's atom first); contacts within 1.17 times their covalent radii and 0.7 Å of both atoms' shortest: Cu–P 21.6 per nm² at 2.21–2.56 Å, Cu–Nb 7.2 per nm² at 2.82–2.86 Å", "magnetism": ["bulk CuMnAs is antiferromagnetic, with 4.0 µB on Mn, which came lowest from 8 collinear starts in VASP's r²SCAN before it was relaxed, by 18 meV for each magnetic atom; longer and non-collinear orders weren't tried, and the real crystal's may differ", "in our DFT code, by Hirshfeld's partition and not in VASP's spheres, its magnetic atoms nearest the interface have 3.9 to 4.0 µB on Mn, against 3.9 µB on Mn at the bare face; inside the slab they have 4.0 µB on Mn", "CuMnAs's cells are counted as magnetic ones, and its slab's moments needn't cancel", "with spins started as in the bulk, the joined cell has 0.0 µB, and its parts 0.6"], "moments_of_the_structures_atoms_bohr_magnetons": [-0.0, -0.0, -0.0, -0.01, -0.0, -0.03, -0.0, -0.0, 0.0, -0.01, -0.0, -0.0, -0.0, -0.0, -0.0, -0.02, -0.0, -0.0, 0.01, 0.03, -0.0, -0.0, -0.0, -0.0, -0.0, -0.01, 0.0, 0.01, 0.01, 0.02, -0.0, -0.0, -0.0, -0.0, -0.0, -0.02, -0.0, 0.0, 0.01, 0.04, -0.0, -0.0, -0.0, -0.0, -0.0, -0.02, -0.0, 0.01, -0.0, 0.04, -0.07, 4.08, -3.99, -0.02, 0.0, 0.0, 0.05, 3.95, -3.96, -0.05, -0.01, -0.01, -0.07, 4.08, -3.99, -0.02, 0.0, 0.0, 0.05, 3.95, -3.91, -0.04, -0.01, -0.02, -0.07, 4.08, -3.99, -0.02, 0.0, 0.0, 0.05, 3.95, -3.97, -0.04, -0.02, -0.02, -0.07, 4.08, -3.99, -0.02, 0.0, 0.0, 0.05, 3.95, -3.97, -0.04, -0.01, -0.0], "structure": {"cell_A": [[3.334, 6.669, 0.0], [-6.669, 3.334, 0.0], [0.0, 0.0, 38.4]], "symbols": "P Nb P Nb P Nb P Nb P Nb P Nb P Nb P Nb P Nb P Nb P Nb P Nb P Nb P Nb P Nb P Nb P Nb P Nb P Nb P Nb P Nb P Nb P Nb P Nb P Nb As Mn Mn As Cu Cu As Mn Mn As Cu Cu As Mn Mn As Cu Cu As Mn Mn As Cu Cu As Mn Mn As Cu Cu As Mn Mn As Cu Cu As Mn Mn As Cu Cu As Mn Mn As Cu Cu", "substrate_atoms": 50, "positions_from_the_learned_potential_A": [[-1.67, 4.99, 6.71], [0.0, 6.66, 7.6], [-3.33, 4.99, 9.53], [-1.67, 6.66, 10.5], [-3.33, 3.33, 12.39], [-1.67, 5.0, 13.33], [-1.67, 3.33, 15.23], [0.0, 5.0, 16.1], [-3.33, 5.0, 18.81], [-1.67, 3.33, 17.97], [-1.67, 8.33, 6.71], [-3.33, 3.33, 7.6], [-3.33, 8.33, 9.53], [-5.0, 3.33, 10.5], [-3.33, 6.67, 12.39], [-1.67, 8.34, 13.33], [-1.67, 6.67, 15.23], [-3.33, 1.67, 16.1], [-0.0, 1.67, 18.81], [-1.67, 6.67, 17.97], [-5.0, 4.99, 6.71], [-3.33, 6.66, 7.6], [0.0, 1.66, 9.53], [-5.0, 6.66, 10.5], [-6.67, 3.33, 12.39], [-5.0, 5.0, 13.33], [-5.0, 3.33, 15.23], [-3.33, 5.0, 16.1], [-0.0, 5.0, 18.81], [-5.0, 3.33, 17.97], [1.67, 4.99, 6.71], [-3.33, 9.99, 7.6], [0.0, 4.99, 9.53], [1.67, 6.66, 10.5], [-0.0, 3.33, 12.39], [1.67, 5.0, 13.33], [1.67, 3.33, 15.23], [-3.33, 8.34, 16.1], [-0.0, 8.34, 18.81], [1.67, 6.67, 17.97], [-1.67, 1.66, 6.71], [0.0, 3.33, 7.6], [0.0, 8.33, 9.53], [-1.67, 3.33, 10.5], [-0.0, 6.67, 12.39], [-1.67, 1.67, 13.33], [1.67, 6.67, 15.23], [0.0, 1.67, 16.1], [-3.33, 8.34, 18.81], [1.67, 3.33, 17.97], [-5.0, 4.86, 31.69], [-2.5, 5.69, 31.21], [-5.0, 4.86, 29.17], [-2.5, 5.69, 28.69], [-4.17, 6.52, 27.01], [-3.34, 4.02, 27.01], [-5.0, 4.86, 25.31], [-2.5, 5.69, 24.84], [-5.0, 4.86, 22.78], [-2.5, 5.69, 22.37], [-4.17, 6.53, 20.79], [-3.34, 4.02, 20.79], [-3.34, 8.19, 31.69], [-4.17, 2.36, 31.21], [-3.34, 8.19, 29.17], [-4.17, 2.36, 28.69], [-5.84, 3.19, 27.01], [-1.67, 7.36, 27.01], [-3.34, 8.19, 25.31], [-4.17, 2.36, 24.84], [-3.34, 8.19, 22.78], [-4.17, 2.36, 22.37], [-5.84, 3.19, 20.79], [-1.67, 7.36, 20.79], [-1.67, 3.19, 31.69], [0.83, 4.02, 31.21], [-1.67, 3.19, 29.17], [0.83, 4.02, 28.69], [-0.83, 4.86, 27.01], [-0.0, 2.36, 27.01], [-1.67, 3.19, 25.31], [0.83, 4.02, 24.84], [-1.67, 3.19, 22.78], [0.83, 4.02, 22.37], [-0.84, 4.86, 20.79], [-0.0, 2.36, 20.79], [-0.0, 6.52, 31.69], [-0.83, 0.69, 31.21], [-0.0, 6.52, 29.17], [-0.83, 0.69, 28.69], [-2.5, 1.52, 27.01], [1.67, 5.69, 27.01], [-0.0, 6.52, 25.31], [-0.83, 0.69, 24.84], [-0.0, 6.53, 22.78], [-0.84, 0.69, 22.37], [-2.5, 1.52, 20.79], [1.67, 5.69, 20.79]], "relaxed_positions_A": [[-1.67, 4.99, 6.71], [0.0, 6.66, 7.6], [-3.33, 4.99, 9.53], [-1.67, 6.66, 10.5], [-3.33, 3.33, 12.39], [-1.67, 5.0, 13.33], [-1.67, 3.33, 15.24], [-0.01, 5.0, 16.09], [-3.4, 5.03, 18.81], [-1.67, 3.32, 18.11], [-1.67, 8.33, 6.71], [-3.33, 3.33, 7.6], [-3.33, 8.33, 9.53], [-5.0, 3.33, 10.5], [-3.33, 6.67, 12.39], [-1.67, 8.34, 13.33], [-1.67, 6.67, 15.23], [-3.33, 1.67, 16.09], [0.07, 1.63, 18.78], [-1.7, 6.65, 17.95], [-5.0, 4.99, 6.71], [-3.33, 6.66, 7.6], [0.0, 1.66, 9.53], [-5.0, 6.66, 10.5], [-6.67, 3.33, 12.39], [-5.0, 5.0, 13.33], [-5.0, 3.33, 15.23], [-3.33, 4.99, 16.1], [0.02, 5.06, 18.79], [-4.99, 3.3, 17.96], [1.67, 4.99, 6.71], [-3.33, 9.99, 7.6], [0.0, 4.99, 9.53], [1.67, 6.66, 10.5], [0.0, 3.33, 12.39], [1.67, 5.0, 13.33], [1.67, 3.33, 15.23], [-3.34, 8.34, 16.1], [-0.04, 8.25, 18.8], [1.69, 6.67, 17.96], [-1.67, 1.66, 6.71], [0.0, 3.33, 7.6], [0.0, 8.33, 9.53], [-1.67, 3.33, 10.5], [0.0, 6.67, 12.39], [-1.67, 1.67, 13.33], [1.66, 6.67, 15.23], [-0.0, 1.67, 16.1], [-3.31, 8.32, 19.01], [1.66, 3.36, 17.96], [-5.0, 4.86, 31.69], [-2.5, 5.69, 31.21], [-5.0, 4.86, 29.17], [-2.5, 5.69, 28.69], [-4.17, 6.53, 27.01], [-3.33, 4.03, 27.01], [-5.0, 4.86, 25.32], [-2.5, 5.7, 24.85], [-5.0, 4.86, 22.82], [-2.53, 5.74, 22.39], [-4.05, 6.48, 20.64], [-3.37, 3.83, 20.68], [-3.33, 8.19, 31.69], [-4.17, 2.36, 31.21], [-3.33, 8.19, 29.17], [-4.17, 2.36, 28.69], [-5.83, 3.19, 27.01], [-1.66, 7.36, 27.01], [-3.33, 8.2, 25.34], [-4.17, 2.36, 24.86], [-3.33, 8.2, 22.85], [-4.2, 2.35, 22.4], [-5.95, 3.3, 20.62], [-1.59, 7.5, 20.64], [-1.66, 3.19, 31.69], [0.84, 4.03, 31.21], [-1.66, 3.19, 29.17], [0.84, 4.03, 28.69], [-0.83, 4.86, 27.01], [0.0, 2.36, 27.01], [-1.67, 3.19, 25.31], [0.84, 4.03, 24.86], [-1.68, 3.21, 22.82], [0.88, 4.05, 22.39], [-1.03, 4.88, 20.74], [0.01, 2.52, 20.8], [0.0, 6.53, 31.69], [-0.83, 0.69, 31.21], [0.0, 6.53, 29.17], [-0.83, 0.69, 28.69], [-2.5, 1.53, 27.01], [1.67, 5.69, 27.01], [0.0, 6.52, 25.31], [-0.83, 0.69, 24.86], [-0.0, 6.52, 22.81], [-0.82, 0.65, 22.4], [-2.32, 1.48, 20.74], [1.6, 5.55, 20.59]], "largest_force_eV_per_A": 0.065}, "notes_on_the_results": {"warnings": ["The joined cell has rearranged, moving an atom of Nb in NbP by 2.0 Å, and another search could end elsewhere.", "Alone, the slab of NbP has rearranged, moving an atom of Nb by 2.0 Å, much as in the joined cell. Its bare levels are that slab's, and the work is measured against it.", "The new slab is one more start, and not a search of the face's reconstructions, and the second joined cell is one more placing. A lower joined cell would have a higher work, and could have another line-up and dipole. The comparison with measurements had each search's own bare slabs and joined cell, so it doesn't test a work that is found this way.", "The pairs of endings were ranked before this one was started again, and another could come first if it were too. The standard errors don't allow for that, or for a tie between endings."]}, "run_times": ["structure search with the learned potential PET-MAD and D3 (98 atoms): 71 s on 16 vCPUs (Intel Xeon).", "r²SCAN+rVV10 relaxation of a slab in our DFT code, 5 runs (48 to 98 atoms): 49 to 619 s each on 16 vCPUs (AMD EPYC, Intel Xeon).", "r²SCAN+rVV10 single point of a slab in our DFT code, 5 runs (48 to 98 atoms): 28 to 368 s each on 16 vCPUs (AMD EPYC, Intel Xeon).", "r²SCAN+rVV10 single point of a slab, with spin, in our DFT code, 2 runs (98 atoms): 289 to 427 s each on 16 vCPUs (AMD EPYC, Intel Xeon).", "r²SCAN+rVV10 single point of a slab in our DFT code, 2 runs (50 atoms): 39 to 123 s each on 8 vCPUs (AMD EPYC, Intel Xeon).", "r²SCAN+rVV10 single point of a slab, with spin, in our DFT code (48 atoms): 83 s on 8 vCPUs (AMD EPYC).", "r²SCAN+rVV10 relaxation of a slab in our DFT code (50 atoms): 67 s on 8 vCPUs (AMD EPYC).", "search of a film's placings with the learned potential PET-MAD and D3 (98 atoms): 51 s on 16 vCPUs (AMD EPYC).", "r²SCAN+rVV10 relaxation of a slab in our DFT code (98 atoms): 286 s on 16 vCPUs (AMD EPYC)."]}